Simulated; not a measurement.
{"material": "amorphous Si₉₃Ca₇ oxide", "family": "silicate glasses and oxynitrides", "design": {"base": "Si", "second": "Ca", "second_percent": 7, "third": null, "third_percent": 0, "fourth": null, "fourth_percent": 0, "nitrogen": 0}, "nominal_atomic_percent": {"Ca": 2.39, "O": 65.87, "Si": 31.74}, "method": "One cell of this glass, which learned potentials quenched from the melt and DFT then relaxed. One cell's values scatter about the glass's. Springs kept the hot anions from pairing. So fast a quench leaves more disorder than a real glass has, and the composition may really crystallise or unmix. VASP then calculated the cells in r²SCAN+rVV10 at one k-point, without spin. A cell counts as relaxed if no force is over 0.15 eV/Å. A learned potential proposes how the ions follow a strain or a field, and directions in which it slides are pinned. That can leave one cell's modulus a fifth too high. The moduli are Voigt's averages, an upper bound. Neighbours are counted within 1.32 times the cation's usual distance to its three nearest anions, and their means are over the cations. The mean bond length averages each kind of bond's median. The formation energy is from the elements' crystals and molecules, whose runs had their own cutoff and k-meshes, with no correction. The electrons' responses are plain r²SCAN's. The spectrum is of independent electrons on a finer mesh, with the empty bands raised by HSE06's shift. Tauc's line is fitted where α is 30,000 to 200,000 per cm, and no gap is given where it ends well below the cells' lowest transitions. The index is at 633 nm, from ε∞ in a finite field, with that spectrum's dispersion.", "check_against_measurements": {"summary": "Against measurements on dense films and bulk glasses of oxides and oxynitrides, this method's mean error, and its root-mean-square error in a change, were: density 1% low and 5% (45 cases); Young's modulus 18% low and 21% (29 cases); index 1% high and 3% (34 cases); dielectric constant κ 3% low and 37% (76 cases); Tauc gap 13% low and 23% (31 cases, and 1 with no value). Over amorphous materials of all sorts, they were 1% high and 2% for 50 bond lengths, and 1% high and 13% for 53 coordination numbers. No formation energy or thermal conductivity was compared.", "properties": {"density": {"bar": "met", "least_change_taken_as_resolved": "12%"}, "Young's modulus": {"bar": "missed, with an error in a change of 21% (23% among films), against a bar of 11% and 64% for predicting no change", "least_change_taken_as_resolved": "26%"}, "refractive index": {"bar": "missed, with an error in a change of 4.1% among films, against a bar of 3.5% and 19% for predicting no change", "least_change_taken_as_resolved": "7%"}, "dielectric constant κ": {"bar": "missed, with an error in a change of 37% (45% among films), against a bar of 15% and 90% for predicting no change", "least_change_taken_as_resolved": "57%"}, "Tauc gap": {"bar": "missed, with an error in a change of 23%, against a bar of 9% and 39% for predicting no change", "least_change_taken_as_resolved": "26%"}, "mean bond length": {"bar": "missed, with an error in a change of 2.7% among films, against a bar of 2% and 22% for predicting no change", "least_change_taken_as_resolved": "4%"}, "mean coordination number": {"bar": "missed, with an error in a change of 13% (15% among films), against a bar of 10% and 69% for predicting no change", "least_change_taken_as_resolved": "17%"}}}, "atoms_in_the_cell": {"Ca": 2, "O": 66, "Si": 32}, "density_g_per_cm3": 2.364, "youngs_modulus_gpa": 66.804, "mean_coordination": 4.029, "mean_bond_length_angstrom": 1.675, "formation_energy_ev_per_atom": -2.992, "static_dielectric_constant": 4.727, "refractive_index": 1.502, "tauc_gap_ev": 7.094, "bulk_modulus_gpa": 40.779, "shear_modulus_gpa": 27.223, "electronic_dielectric_constant": 2.23, "hse06_gap_between_levels_at_gamma_ev": 6.031, "failures": [], "structure_from_the_learned_potential": {"cubic_cell_side_angstrom": 11.287, "positions_angstrom": {"Ca": [[4.581, 1.045, 2.639], [7.249, 10.152, 8.863]], "O": [[0.831, 7.454, 4.856], [8.623, 10.018, 7.341], [6.28, 8.516, 0.968], [6.719, 3.925, 10.412], [9.961, 5.214, 2.526], [3.895, 4.593, 7.129], [0.392, 1.506, 9.016], [4.489, 9.397, 10.415], [2.565, 4.876, 1.553], [3.432, 7.396, 1.324], [11.228, 0.858, 0.171], [4.215, 10.035, 1.555], [2.525, 2.615, 8.322], [2.995, 2.313, 2.029], [2.837, 5.86, 9.276], [3.643, 0.34, 9.346], [9.956, 5.654, 11.191], [6.546, 1.663, 3.387], [3.425, 0.185, 4.649], [7.048, 6.398, 10.926], [0.431, 3.344, 1.985], [10.347, 9.784, 1.045], [2.153, 9.547, 8.813], [6.925, 4.216, 2.873], [4.914, 5.912, 2.732], [3.15, 2.803, 5.228], [1.671, 1.001, 6.548], [1.618, 2.898, 11.1], [10.995, 10.082, 9.854], [10.318, 9.511, 5.349], [10.306, 3.15, 10.481], [4.79, 9.635, 7.995], [1.68, 9.259, 1.079], [8.63, 7.338, 1.384], [4.708, 5.301, 0.213], [4.295, 9.131, 5.538], [11.215, 7.319, 1.583], [0.792, 7.576, 9.676], [7.324, 2.118, 0.99], [0.333, 5.034, 9.247], [1.661, 9.776, 5.499], [8.889, 7.585, 6.197], [9.073, 4.79, 8.8], [8.804, 0.086, 11.017], [5.406, 5.68, 9.014], [10.975, 8.74, 7.654], [11.017, 5.396, 5.804], [6.413, 8.05, 6.596], [7.162, 3.181, 7.902], [9.087, 2.733, 2.641], [4.26, 1.185, 6.973], [4.909, 2.627, 9.169], [4.058, 7.182, 7.336], [7.367, 5.609, 6.963], [6.22, 11.111, 0.34], [1.418, 6.55, 7.31], [0.312, 9.406, 3.222], [2.382, 5.329, 5.144], [8.016, 8.769, 10.327], [2.971, 9.037, 3.409], [6.917, 6.378, 4.533], [0.261, 3.126, 6.935], [7.083, 1.344, 9.754], [9.086, 3.725, 6.317], [10.835, 3.304, 4.365], [5.036, 4.529, 4.824]], "Si": [[5.38, 9.731, 0.456], [7.582, 7.81, 0.211], [7.432, 0.882, 0.005], [6.006, 5.25, 3.73], [0.213, 8.899, 1.715], [5.955, 5.35, 10.502], [1.968, 3.325, 1.393], [3.837, 1.695, 8.471], [7.456, 2.663, 2.577], [7.433, 6.906, 6.009], [3.615, 4.338, 5.553], [3.876, 5.831, 1.485], [1.312, 6.252, 8.898], [1.14, 2.043, 7.699], [0.419, 9.013, 4.761], [9.622, 8.992, 6.715], [9.92, 6.353, 1.367], [10.396, 3.662, 2.841], [3.108, 1.308, 5.825], [4.041, 5.799, 8.192], [10.338, 10.836, 11.129], [3.664, 10.022, 9.149], [0.3, 2.14, 10.54], [10.614, 3.851, 5.842], [1.127, 6.178, 5.771], [6.495, 2.794, 9.3], [8.2, 4.353, 7.507], [10.203, 4.675, 9.949], [4.89, 8.457, 6.857], [0.565, 9.033, 8.98], [3.063, 8.873, 1.818], [3.088, 9.843, 4.782]]}}, "structure_relaxed_by_dft": {"cubic_cell_side_angstrom": 11.264, "positions_angstrom": {"Ca": [[4.578, 1.043, 2.632], [7.245, 10.137, 8.864]], "O": [[0.828, 7.455, 4.852], [8.619, 10.002, 7.355], [6.266, 8.484, 0.991], [6.722, 3.905, 10.4], [9.95, 5.201, 2.539], [3.895, 4.58, 7.12], [0.376, 1.493, 9.002], [4.481, 9.358, 10.395], [2.555, 4.872, 1.55], [3.425, 7.39, 1.294], [11.213, 0.846, 0.185], [4.204, 10.025, 1.542], [2.503, 2.612, 8.309], [3.0, 2.308, 2.008], [2.838, 5.84, 9.273], [3.635, 0.341, 9.351], [9.931, 5.641, 11.176], [6.519, 1.68, 3.387], [3.422, 0.191, 4.629], [7.052, 6.38, 10.915], [0.432, 3.329, 1.967], [10.31, 9.748, 1.03], [2.154, 9.517, 8.786], [6.91, 4.226, 2.842], [4.895, 5.923, 2.73], [3.142, 2.804, 5.214], [1.657, 0.998, 6.53], [1.613, 2.896, 11.063], [10.982, 10.06, 9.828], [10.287, 9.512, 5.343], [10.267, 3.133, 10.47], [4.787, 9.63, 7.981], [1.67, 9.258, 1.061], [8.618, 7.319, 1.41], [4.712, 5.276, 0.224], [4.28, 9.113, 5.527], [11.207, 7.3, 1.582], [0.788, 7.551, 9.669], [7.298, 2.104, 0.988], [0.33, 5.008, 9.235], [1.656, 9.772, 5.485], [8.885, 7.568, 6.189], [9.045, 4.783, 8.78], [8.793, 0.092, 10.966], [5.412, 5.667, 9.003], [10.964, 8.706, 7.632], [10.997, 5.386, 5.782], [6.409, 8.048, 6.58], [7.144, 3.171, 7.881], [9.065, 2.731, 2.625], [4.238, 1.179, 6.966], [4.892, 2.631, 9.152], [4.058, 7.173, 7.335], [7.337, 5.61, 6.953], [6.221, 11.068, 0.329], [1.421, 6.526, 7.302], [0.306, 9.402, 3.211], [2.387, 5.333, 5.127], [8.007, 8.756, 10.332], [2.967, 9.012, 3.394], [6.915, 6.373, 4.515], [0.241, 3.123, 6.928], [7.053, 1.332, 9.728], [9.051, 3.737, 6.281], [10.824, 3.281, 4.353], [5.035, 4.526, 4.809]], "Si": [[5.374, 9.694, 0.456], [7.575, 7.788, 0.235], [7.42, 0.877, 11.262], [5.997, 5.254, 3.713], [0.21, 8.884, 1.708], [5.958, 5.333, 10.49], [1.968, 3.321, 1.377], [3.816, 1.694, 8.466], [7.435, 2.668, 2.568], [7.425, 6.903, 5.992], [3.617, 4.337, 5.541], [3.866, 5.826, 1.477], [1.312, 6.226, 8.89], [1.12, 2.036, 7.684], [0.409, 9.012, 4.753], [9.606, 8.976, 6.712], [9.91, 6.336, 1.377], [10.382, 3.645, 2.833], [3.094, 1.309, 5.808], [4.042, 5.784, 8.186], [10.32, 10.808, 11.1], [3.658, 10.001, 9.135], [0.29, 2.129, 10.524], [10.585, 3.843, 5.823], [1.128, 6.173, 5.758], [6.478, 2.788, 9.279], [8.173, 4.352, 7.484], [10.172, 4.66, 9.932], [4.885, 8.447, 6.845], [0.569, 9.003, 8.961], [3.051, 8.861, 1.8], [3.08, 9.827, 4.763]]}}, "run_times": ["melt and quench on the learned potential PET-MAD-S 1.6 (with VASP's single points, to correct its pressure), 6 runs (99 to 100 atoms): 4,187 to 6,461 s each on 4 vCPUs (AMD EPYC).", "r²SCAN+rVV10 relaxation in VASP, 6 runs (99 to 100 atoms): 210 to 3,032 s each on 16 vCPUs (AMD EPYC, Intel Xeon).", "r²SCAN response to a field in VASP, 4 runs (99 to 100 atoms): 1,229 to 2,000 s each on 16 vCPUs (AMD EPYC).", "r²SCAN+rVV10 force constants in VASP, 4 runs (99 to 100 atoms): 457 to 824 s each on 16 vCPUs (AMD EPYC, Intel Xeon).", "r²SCAN+rVV10 elastic constants in VASP, 6 runs (99 to 100 atoms): 604 to 883 s each on 16 vCPUs (AMD EPYC, Intel Xeon).", "HSE06 levels in VASP, 4 runs (99 to 100 atoms): 126 to 223 s each on 16 vCPUs (AMD EPYC).", "r²SCAN optical spectrum in VASP, 4 runs (99 to 100 atoms): 479 to 853 s each on 16 vCPUs (AMD EPYC, Intel Xeon).", "r²SCAN response to a field in VASP (again, by damped steps, as the Born charges had missed their sum rule), 2 runs (99 to 100 atoms): 2,110 to 2,355 s each on 16 vCPUs (AMD EPYC)."]}